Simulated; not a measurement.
{"material": "amorphous In₄₆Sn₂₉Si₂₅ oxide", "family": "amorphous oxide semiconductors", "design": {"base": "In", "second": "Sn", "second_percent": 29, "third": "Si", "third_percent": 25, "fourth": null, "fourth_percent": 0}, "nominal_atomic_percent": {"In": 16.61, "O": 63.9, "Si": 9.03, "Sn": 10.47}, "method": "One cell of this glass, which learned potentials quenched from the melt and DFT then relaxed. One cell's values scatter about the glass's. Springs kept the hot anions from pairing. So fast a quench leaves more disorder than a real glass has, and the composition may really crystallise or unmix. VASP then calculated the cells in r²SCAN+rVV10 at one k-point, without spin. A cell counts as relaxed if no force is over 0.15 eV/Å. A learned potential proposes how the ions follow a strain or a field, and directions in which it slides are pinned. That can leave one cell's modulus a fifth too high. The moduli are Voigt's averages, an upper bound. Neighbours are counted within 1.32 times the cation's usual distance to its three nearest anions, and their means are over the cations. The mean bond length averages each kind of bond's median. The formation energy is from the elements' crystals and molecules, whose runs had their own cutoff and k-meshes, with no correction. The electrons' responses are plain r²SCAN's. ε∞ is from our DFT code, by perturbation theory on a 3×3×3 mesh, with the cells as VASP had relaxed them. The ions' part of κ is VASP's, with Born charges from a finite field at one k-point. The spectrum is VASP's, of independent electrons on a 3×3×3 mesh, with the empty bands raised by HSE06's shift. Tauc's line is fitted where α is 30,000 to 200,000 per cm, and no gap is given where it ends well below the cells' lowest transitions. The index is at 633 nm, from our DFT code's ε∞, with that spectrum's dispersion.", "check_against_measurements": {"summary": "Against measurements on dense films and bulk glasses of oxides and oxynitrides, this method's mean error, and its root-mean-square error in a change, were: density 1% low and 5% (45 cases); Young's modulus 18% low and 21% (29 cases); index 1% high and 3% (34 cases); dielectric constant κ 3% low and 37% (76 cases); Tauc gap 13% low and 23% (31 cases, and 1 with no value). Over amorphous materials of all sorts, they were 1% high and 2% for 50 bond lengths, and 1% high and 13% for 53 coordination numbers. No formation energy or thermal conductivity was compared. Those cases had ε∞ from VASP's finite field at one k-point, so the index and κ with our DFT code's ε∞ haven't been compared with measurements.", "properties": {"density": {"bar": "met", "least_change_taken_as_resolved": "12%"}, "Young's modulus": {"bar": "missed, with an error in a change of 21% (23% among films), against a bar of 11% and 64% for predicting no change", "least_change_taken_as_resolved": "26%"}, "refractive index": {"bar": "missed, with an error in a change of 4.1% among films, against a bar of 3.5% and 19% for predicting no change", "least_change_taken_as_resolved": "7%"}, "dielectric constant κ": {"bar": "missed, with an error in a change of 37% (45% among films), against a bar of 15% and 90% for predicting no change", "least_change_taken_as_resolved": "57%"}, "mean bond length": {"bar": "missed, with an error in a change of 2.7% among films, against a bar of 2% and 22% for predicting no change", "least_change_taken_as_resolved": "4%"}, "mean coordination number": {"bar": "missed, with an error in a change of 13% (15% among films), against a bar of 10% and 69% for predicting no change", "least_change_taken_as_resolved": "17%"}}}, "atoms_in_the_cell": {"In": 16, "O": 64, "Si": 9, "Sn": 11}, "density_g_per_cm3": 5.734, "youngs_modulus_gpa": 98.72, "mean_coordination": 5.25, "mean_bond_length_angstrom": 2.014, "formation_energy_ev_per_atom": -2.061, "static_dielectric_constant": 13.901, "refractive_index": 1.985, "bulk_modulus_gpa": 100.423, "shear_modulus_gpa": 36.942, "electronic_dielectric_constant": 3.793, "hse06_gap_between_levels_at_gamma_ev": 2.786, "failures": [], "structure_from_the_learned_potential": {"cubic_cell_side_angstrom": 10.884, "positions_angstrom": {"In": [[1.409, 9.833, 9.096], [2.334, 5.296, 2.57], [9.629, 9.033, 0.234], [3.145, 7.61, 10.542], [1.084, 2.342, 10.669], [0.208, 2.909, 3.043], [2.979, 2.28, 4.913], [6.183, 9.945, 0.381], [7.954, 3.486, 1.234], [3.79, 1.463, 8.722], [9.26, 7.478, 7.758], [6.442, 7.964, 5.397], [1.855, 6.156, 7.988], [5.351, 10.63, 3.8], [5.558, 4.416, 3.208], [8.395, 1.624, 5.075]], "O": [[1.951, 2.608, 8.652], [1.273, 2.315, 6.009], [0.777, 9.49, 4.628], [2.006, 3.631, 3.66], [3.817, 6.04, 9.18], [6.469, 5.837, 5.095], [4.705, 3.71, 4.979], [2.553, 8.154, 8.415], [1.33, 7.105, 3.654], [2.472, 9.23, 2.654], [6.79, 2.209, 0.128], [2.395, 3.963, 0.613], [6.051, 1.618, 8.337], [7.911, 3.323, 9.011], [3.399, 1.61, 10.857], [9.392, 9.133, 5.492], [2.983, 10.624, 7.943], [8.516, 5.459, 0.875], [8.111, 0.562, 9.422], [0.29, 10.438, 7.038], [6.327, 1.352, 4.867], [6.065, 6.164, 2.086], [1.328, 6.428, 10.005], [9.104, 6.362, 4.259], [8.332, 0.385, 6.848], [10.399, 3.742, 10.298], [0.249, 7.772, 6.81], [7.493, 8.424, 7.309], [0.168, 5.055, 2.082], [10.305, 10.624, 1.202], [6.341, 5.551, 9.758], [7.228, 9.573, 4.304], [9.43, 2.127, 1.845], [4.854, 10.757, 1.718], [8.849, 5.519, 6.852], [4.537, 3.582, 9.832], [0.336, 0.648, 9.678], [7.718, 8.41, 10.785], [3.361, 6.756, 1.55], [9.248, 0.233, 3.64], [5.563, 9.991, 9.274], [7.64, 3.256, 6.231], [5.236, 7.988, 0.733], [9.288, 8.619, 2.83], [4.74, 3.386, 1.667], [5.412, 9.96, 6.285], [2.606, 5.396, 6.283], [2.503, 9.656, 0.012], [7.673, 10.853, 1.577], [10.62, 7.4, 0.998], [7.492, 3.791, 3.271], [10.232, 2.372, 7.736], [4.918, 7.358, 6.743], [9.465, 6.101, 9.311], [5.266, 4.502, 7.504], [5.169, 8.366, 3.46], [3.443, 0.687, 3.712], [9.718, 3.192, 4.603], [0.487, 4.509, 7.638], [3.013, 8.511, 5.269], [1.357, 1.498, 1.745], [4.141, 5.99, 3.685], [10.04, 9.221, 9.064], [4.024, 1.891, 6.706]], "Si": [[4.768, 7.227, 2.364], [5.003, 4.976, 9.062], [7.224, 1.978, 9.491], [9.126, 0.511, 1.929], [0.927, 2.917, 7.417], [8.808, 9.537, 4.041], [0.05, 9.187, 6.034], [1.999, 8.604, 4.032], [3.817, 3.19, 0.397]], "Sn": [[2.838, 0.066, 1.712], [5.773, 2.668, 6.425], [10.354, 6.898, 2.92], [8.315, 4.758, 5.018], [3.766, 9.027, 7.024], [9.816, 0.421, 8.278], [9.447, 4.284, 8.333], [4.454, 5.63, 5.817], [10.622, 5.63, 0.048], [6.795, 10.27, 7.767], [6.937, 6.666, 0.346]]}}, "structure_relaxed_by_dft": {"cubic_cell_side_angstrom": 10.857, "positions_angstrom": {"In": [[1.398, 9.815, 9.109], [2.339, 5.287, 2.526], [9.541, 9.095, 0.267], [3.147, 7.588, 10.501], [1.081, 2.347, 10.651], [0.209, 2.936, 3.04], [2.953, 2.308, 4.918], [6.173, 9.932, 0.355], [7.863, 3.398, 1.222], [3.781, 1.457, 8.698], [9.199, 7.471, 7.781], [6.435, 7.933, 5.363], [1.781, 6.171, 7.947], [5.303, 10.612, 3.847], [5.571, 4.453, 3.213], [8.384, 1.632, 5.067]], "O": [[1.927, 2.589, 8.635], [1.235, 2.285, 5.992], [0.747, 9.453, 4.596], [2.003, 3.661, 3.669], [3.788, 6.026, 9.146], [6.458, 5.814, 5.064], [4.689, 3.718, 4.955], [2.536, 8.143, 8.4], [1.324, 7.095, 3.608], [2.527, 9.218, 2.657], [6.718, 2.05, 0.146], [2.443, 3.969, 0.628], [6.051, 1.608, 8.283], [7.891, 3.304, 9.124], [3.429, 1.61, 10.845], [9.361, 9.074, 5.492], [2.943, 10.615, 7.91], [8.465, 5.375, 0.884], [8.072, 0.51, 9.36], [0.297, 10.387, 7.017], [6.317, 1.372, 4.862], [6.072, 6.194, 2.103], [1.296, 6.424, 9.984], [9.102, 6.332, 4.252], [8.32, 0.368, 6.8], [10.383, 3.732, 10.258], [0.239, 7.714, 6.81], [7.444, 8.417, 7.278], [0.167, 5.041, 2.065], [10.483, 10.532, 1.316], [6.312, 5.55, 9.727], [7.203, 9.584, 4.308], [9.437, 2.105, 1.814], [4.903, 10.763, 1.74], [8.795, 5.519, 6.851], [4.536, 3.559, 9.762], [0.295, 0.646, 9.681], [7.684, 8.362, 10.672], [3.364, 6.752, 1.53], [9.23, 0.227, 3.637], [5.512, 9.977, 9.22], [7.639, 3.255, 6.267], [5.228, 7.998, 0.746], [9.222, 8.575, 2.838], [4.858, 3.448, 1.596], [5.363, 9.966, 6.242], [2.588, 5.332, 6.299], [2.545, 9.65, 0.015], [7.876, 10.689, 1.398], [10.493, 7.388, 0.974], [7.483, 3.747, 3.281], [10.175, 2.353, 7.723], [4.901, 7.353, 6.717], [9.382, 6.07, 9.305], [5.263, 4.514, 7.458], [5.148, 8.366, 3.486], [3.421, 0.712, 3.71], [9.709, 3.194, 4.606], [0.448, 4.497, 7.615], [2.956, 8.474, 5.291], [1.396, 1.552, 1.755], [4.114, 6.005, 3.678], [9.997, 9.199, 9.054], [4.008, 1.903, 6.692]], "Si": [[4.76, 7.251, 2.353], [4.983, 4.973, 9.015], [7.187, 1.922, 9.477], [9.246, 0.476, 1.928], [0.897, 2.909, 7.399], [8.779, 9.512, 4.047], [0.05, 9.131, 6.02], [1.992, 8.586, 4.009], [3.859, 3.193, 0.384]], "Sn": [[2.863, 0.09, 1.704], [5.755, 2.689, 6.398], [10.32, 6.881, 2.894], [8.304, 4.741, 5.013], [3.75, 9.015, 7.021], [9.79, 0.397, 8.242], [9.38, 4.259, 8.315], [4.412, 5.634, 5.789], [10.563, 5.616, 0.043], [6.758, 10.267, 7.715], [6.941, 6.635, 0.348]]}}, "run_times": ["r²SCAN response to a field in our DFT code, 4 runs (97 to 102 atoms): 25 to 30 s each on one H100."]}